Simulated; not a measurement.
{"formula": "CaCuAl", "space_group": "Pbcm", "property": "plasma frequency and Fermi velocity", "method": {"name": "r²SCAN", "program": "The DFT code and BoltzTraP2 26.3.1", "known_error": "In our tests on 28 metals, its plasma frequencies missed the measured ones by 13% in the median and were mostly too high, most of all in the magnets Fe and FeSn, at 1.7 and 2.6 times the measured."}, "notes": ["BoltzTraP2 interpolated the bands from 2556 irreducible k-points. The sums over the Fermi surface are at 300 K, without spin–orbit coupling. The plasma frequency is Drude's, unscreened. All electrons are taken to have one mean free path λ, which isn't calculated. Correlations that make electrons heavier are left out."], "caution": "The crystal's structure or ground state is in some doubt; see the notes after the results.", "structure": {"cell": {"a": 5.675, "b": 7.847, "c": 5.375}, "sites": [["Ca", "4d", 0.1349, 0.1031, 0.25], ["Cu", "4d", 0.3867, 0.4695, 0.25], ["Al", "4c", 0.6238, 0.25, 0]], "relaxed_in": "r²SCAN", "starting_structure": "a calculated one, made by putting other elements into a structure from the Materials Project or the Crystallography Open Database and relaxing it with the learned potential PET-OMat"}, "values": {"plasma_frequency_eV": 3.58, "rms_fermi_velocity_1e5_m_per_s": 4.46, "resistivity_times_mean_free_path_1e-16_ohm_m2": 19.2, "lowest_plasma_frequency_eV": 2.72, "highest_plasma_frequency_eV": 4.27, "resistivity_times_mean_free_path_along_best_axis_1e-16_ohm_m2": 14.1, "resistivity_times_mean_free_path_along_worst_axis_1e-16_ohm_m2": 28.6}, "ground_state": {"method": "r²SCAN", "program": "dft", "energy_above_hull_meV_per_atom": 25, "magnetic_order": "none"}, "notes_on_the_results": {"notes": ["The plasma frequency is 4.27 eV along c, 3.57 along b and 2.72 along a, with a root mean square of 3.58. On their own k-mesh, these sums have 0.49 states per eV and atom at the Fermi level.", "The resistivity times λ is 14.1 × 10⁻¹⁶ Ω m² along c, 19.9 along b and 28.6 along a, with a harmonic mean of 19.2.", "The remaining notes are on the crystal's structure and ground state.", "Another structure of this formula, one built by analogy with a form of CaAuAl, in space group Pnma, lies 20 meV per atom below the crystal."]}, "run_times": {"this_property": ["r²SCAN single point with band energies, 11 runs (12 atoms, 200 k-points): from 10 s (bands at 160 k-points) to 30 s (bands at 999 k-points) on 16 vCPUs (AMD EPYC), summing to 3.4 min.", "BoltzTraP2, band interpolation and Boltzmann transport, 5 runs (12 atoms): from 4 s (8 bands, 66 irreducible k-points) to 49 s (8 bands, 2,556 irreducible k-points) on 4 vCPUs (AMD EPYC), summing to 74 s.", "Together these used 59 vCPU-minutes."]}}